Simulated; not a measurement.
{"formula": "SrSiS3", "space_group": "P2_1/c", "property": "Bader charges", "method": {"name": "r²SCAN+rVV10, with Bader's analysis of the density", "program": "our DFT code", "known_error": "In our tests on over 100 crystals, our DFT code's and VASP's mean charges of an element differed by 0.01 e in the median, and by about 0.3 e at most, in perchlorates, where our DFT code's match a calculation with all the electrons."}, "notes": ["A Bader charge is not an oxidation state: in a salt it's usually smaller, and in an alloy it also counts how the atoms share the space.", "Our own script averages the atoms' charges, and gives any maximum of the density on a bond between two like atoms of a non-metal or metalloid to those atoms.", "The remaining notes are on the crystal's structure and ground state.", "The gap in r²SCAN+rVV10 is typically 20 to 30% too narrow, by our tests."], "caution": "The crystal's structure or ground state is in some doubt; see the notes after the results.", "values": {"mean_charges_e": {"Sr": 1.59, "Si": 2.69, "S": -1.43}, "mean_basin_volumes_Å3": {"Sr": 20.0, "Si": 5.8, "S": 35.1}}, "structure": {"cell": {"a": 5.857, "b": 8.29, "c": 11.745, "beta": 109.4}, "sites": [["Sr", "4e", 0.1456, 0.1698, 0.1891], ["Si", "4e", 0.1143, 0.6077, 0.0975], ["S", "4e", 0.0409, 0.1667, 0.9109], ["S", "4e", 0.1954, 0.5614, 0.9341], ["S", "4e", 0.3634, 0.5331, 0.2582]], "relaxed_in": "r²SCAN+rVV10", "starting_structure": "a calculated one from the Alexandria database"}, "ground_state": {"method": "r²SCAN+rVV10", "program": "our DFT code", "energy_above_hull_meV_per_atom": 91, "magnetic_order": "none"}, "notes_on_the_results": {"notes": ["The basins leave out 2% of the cell, where the density is under 0.001 electrons per bohr³.", "The remaining notes are on the crystal's structure and ground state.", "Started from a learned potential's guess instead, DFT relaxes the crystal into another form, with space group P2_1/c and 25.17 Å³ per atom, which is 10 meV per atom lower, and which the energy above the hull doesn't count."]}, "run_times": {"this_property": ["Our DFT code, r²SCAN+rVV10 single point with Bader charges (20 atoms, 84 k-points): 17 s on 16 vCPUs (Intel Xeon)."]}}